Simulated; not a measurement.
{"formula": "Ta6W3Ru", "space_group": "P2_1/m", "property": "electric field gradients and quadrupole couplings", "method": {"name": "r²SCAN", "program": "dft", "known_error": "In our tests on 74 crystals, 83 quadrupole couplings of various elements lay typically 10% from the measured ones, and within 25% four times in five, though small ones can be far off."}, "notes": ["The gradients are for atoms at rest. Vzz is the tensor's principal value of largest size. A coupling is the size of eQVzz/h, for the isotope's tabulated quadrupole moment Q (Stone, IAEA, INDC(NDS)-0833, 2021). A site's number counts its element's sites in the structure's order.", "Spin–orbit coupling is left out, which can move the gradients at and beside Ta and W. In our tests it moved some heavy elements' by next to nothing, and Bi's in Bi₂Se₃ by over half.", "We haven't compared a gradient at W1, W2 and W3 with measurement, so the known error doesn't cover it."], "caution": "Some of these results are doubtful; see the notes after them.", "values": {"sites": {"Ta1": {"Vzz_1e21_V_per_m2": 2.86, "asymmetry": 0.4, "isotope": "181Ta", "quadrupole_coupling_size_MHz": 220, "highest_NQR_line_MHz": 46.3}, "Ta2": {"Vzz_1e21_V_per_m2": 3.99, "asymmetry": 0.39, "isotope": "181Ta", "quadrupole_coupling_size_MHz": 306, "highest_NQR_line_MHz": 64.6}, "Ta3": {"Vzz_1e21_V_per_m2": -9.49, "asymmetry": 0.19, "isotope": "181Ta", "quadrupole_coupling_size_MHz": 727, "highest_NQR_line_MHz": 155}, "Ta4": {"Vzz_1e21_V_per_m2": -4.42, "asymmetry": 0.57, "isotope": "181Ta", "quadrupole_coupling_size_MHz": 339, "highest_NQR_line_MHz": 70.1}, "Ta5": {"Vzz_1e21_V_per_m2": 2.89, "asymmetry": 0.71, "isotope": "181Ta", "quadrupole_coupling_size_MHz": 221, "highest_NQR_line_MHz": 44.8}, "Ta6": {"Vzz_1e21_V_per_m2": -4.28, "asymmetry": 0.08, "isotope": "181Ta", "quadrupole_coupling_size_MHz": 328, "highest_NQR_line_MHz": 70.3}, "W1": {"Vzz_1e21_V_per_m2": 8.45, "asymmetry": 0.34}, "W2": {"Vzz_1e21_V_per_m2": -0.7, "asymmetry": 0.36}, "W3": {"Vzz_1e21_V_per_m2": 5.33, "asymmetry": 0.3}, "Ru": {"Vzz_1e21_V_per_m2": -1.18, "asymmetry": 0.59, "Vzz_axis": "at 54° to its shortest bond (to Ta)", "isotope": "101Ru", "quadrupole_coupling_size_MHz": 13.1, "highest_NQR_line_MHz": 3.72}}}, "structure": {"cell": {"a": 7.892, "b": 4.573, "c": 9.658, "beta": 105.77}, "sites": [["Ta", "2e", 0.0459, 0.25, 0.399], ["Ta", "2e", 0.253, 0.25, 0.9972], ["Ta", "2e", 0.3499, 0.25, 0.2994], ["Ta", "2e", 0.4468, 0.25, 0.6029], ["Ta", "2e", 0.6511, 0.25, 0.1957], ["Ta", "2e", 0.8538, 0.25, 0.8044], ["W", "2e", 0.1509, 0.25, 0.7011], ["W", "2e", 0.7468, 0.25, 0.5], ["W", "2e", 0.951, 0.25, 0.1005], ["Ru", "2e", 0.5497, 0.25, 0.9019]], "relaxed_in": "r²SCAN", "starting_structure": "a calculated one from the Alexandria database"}, "ground_state": {"method": "r²SCAN", "program": "dft", "energy_above_hull_meV_per_atom": 13, "magnetic_order": "none"}, "notes_on_the_results": {"notes": ["At Ru, a coarser mesh of k-points changes the gradient by 6%.", "By Löwdin's projections, Ru's d orbitals hold 7.29 electrons, and dxy + dx²−y² − (dxz + dyz)/2 − dz² is +0.02, with z along the axis of Vzz. These counts move charge from anions to cations, so they compare only between sites with like neighbours, and to about 0.03 electron. A positive imbalance makes Vzz more positive, but uneven p orbitals, which aren't counted, often outweigh it.", "At Ta1, Ta2, Ta3, Ta4, Ta5, Ta6, W1, W2 and W3, a coarser mesh of k-points may change the gradient by up to a quarter, or by 0.04 × 10²¹ V/m² where it is small."]}, "run_times": {"this_property": ["r²SCAN single point with electric field gradients, 2 runs (20 atoms): 31 s (270 k-points) and 75 s (540 k-points) on 16 vCPUs (Intel Xeon).", "r²SCAN single point (20 atoms, 270 k-points): 27 s on 16 vCPUs (AMD EPYC).", "Together these used 35 vCPU-minutes."]}}